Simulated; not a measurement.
{"formula": "SrMg30CrO32", "space_group": "P4/mmm", "property": "magnetic ground state among collinear orders", "method": {"name": "r²SCAN+U (U = 1 eV on Cr)", "program": "dft", "known_error": "On oxides and halides with a U in our tests, it told rightly whether a magnet has a net moment or is an antiferromagnet in 158 of 184, missed measured ordered moments by 0.3 μB on average, and gave an order to 10 of 11 that really have none. Its competing phases and elements may have used any of our builds. Put on one zero, their energies agreed within 0.13 meV per atom in nine of ten, but about one magnetic run in fifty ended in another state."}, "notes": ["The moments are spins alone, and a site's is that within a sphere whose radius is about 0.4 of its atom's shortest bond.", "In our tests on oxides, the gap in r²SCAN with a U missed measured ones by 0.5 eV on average, and was about as often too wide as too narrow."], "caution": "Some of these results are doubtful; see the notes after them.", "structure": {"cell": {"a": 8.523, "c": 8.484}, "sites": [["Sr", "1a", 0, 0, 0], ["Mg", "1c", 0.5, 0.5, 0], ["Mg", "1d", 0.5, 0.5, 0.5], ["Mg", "2e", 0, 0.5, 0.5], ["Mg", "2f", 0, 0.5, 0], ["Mg", "4j", 0.2552, 0.2552, 0], ["Mg", "4k", 0.251, 0.251, 0.5], ["Mg", "8s", 0.2569, 0, 0.2549], ["Mg", "8t", 0.2508, 0.5, 0.2507], ["Cr", "1b", 0, 0, 0.5], ["O", "2g", 0, 0, 0.2691], ["O", "2h", 0.5, 0.5, 0.2506], ["O", "4i", 0, 0.5, 0.2523], ["O", "4l", 0.2703, 0, 0], ["O", "4m", 0.2615, 0, 0.5], ["O", "4n", 0.2539, 0.5, 0], ["O", "4o", 0.2521, 0.5, 0.5], ["O", "8r", 0.2496, 0.2496, 0.2499]], "relaxed_in": "r²SCAN+U (U = 1 eV on Cr)", "starting_structure": "a calculated one from the Materials Project"}, "values": {"magnetic_order": "ferromagnetic", "kind_of_order_is_decided_in_this_method": false, "net_moment_μB_per_formula_unit": 4.0, "magnetisation_T": 0.076, "site_moments_μB": {"Cr": 3.02}, "list_of_orders": [{"order": "spins opposed in all of the Cr–Cr pairs at 8.48 Å and none at 8.52 Å", "energy_meV_per_magnetic_atom": -0.3}, {"order": "spins opposed in all of the Cr–Cr pairs at 8.48 Å and half at 8.52 Å", "energy_meV_per_magnetic_atom": -0.3}, {"order": "spins opposed in all of the Cr–Cr pairs at 8.48 Å and all at 8.52 Å", "energy_meV_per_magnetic_atom": -0.3}, {"order": "parallel spins", "energy_meV_per_magnetic_atom": 0}]}, "ground_state": {"method": "r²SCAN+U", "program": "dft", "energy_above_hull_meV_per_atom": 59}, "notes_on_the_results": {"notes": ["By their coarse meshes of k-points, the list's energies can be several meV off.", "The lowest calculated mixture of competing phases rests on the fitted energy of Cr, with which that metal's compounds are usually off by 0.1 eV for each of its atoms, and seldom by over 0.3. Alloys and other metal-rich compounds of Cr are left out in r²SCAN+U, and one of them might lower the mixture.", "The magnetic order is undecided, since the lowest states are too close to rank with confidence. One of them has opposed spins and no net moment, and the values are for another. The spins lie 8.5 Å or more apart and hardly couple, so they would be paramagnetic at all but the lowest temperatures.", "No state is clearly lower than this one, of those found from six collinear starts. The list's distances and energies, per Cr, are from rougher runs with fewer k-points, on the structure relaxed from parallel spins. With the full k-points, and relaxed only where that promised a gain, the best other state lies 0.3 meV per Cr lower. That is so slight that parallel spins are shown by convention. The gap depends on the order: in r²SCAN+U and on the same k-points, another state, with opposed spins and no net moment, has a gap that is 0.05 eV wider. The list leaves out further states, from 0.0 up.", "The electrons with a U may settle in several states, and this is the lowest that a search found in this cell."]}}